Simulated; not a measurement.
{"formula": "Rb3Na(CO3)2", "space_group": "P-3m1", "property": "relaxed structure and formation energy", "method": {"name": "r²SCAN", "program": "dft", "known_error": "On oxides and halides in our tests, it missed measured formation enthalpies by 0.07 eV per atom and volumes by 1% on average. Its competing phases and elements may have used any of our builds. Put on one zero, their energies agreed within 0.13 meV per atom in nine of ten, but about one magnetic run in fifty ended in another state."}, "notes": ["A learned potential took the relaxation's first steps, and DFT finished it. No distortion of lower symmetry was looked for, except any that an order of spins or orbitals brings, so the crystal may be unstable against one.", "The hull is built from a list of measured and predicted phases of these elements, in the same method. Most of those were relaxed by a learned potential and then loosely by DFT, which in a few left the potential's cell as it was.", "A label such as Rb1 counts that element's sites, in the structure's order.", "The formation energy is relative to bcc Rb, bcc Na, graphite and O₂ molecules.", "Our list of phases has no other structure of this formula, so none was compared.", "The gap in r²SCAN is typically 20 to 30% too narrow, by our tests."], "structure": {"cell": {"a": 5.751, "c": 6.892}, "sites": [["Rb", "1a", 0, 0, 0], ["Rb", "2d", "1/3", "2/3", 0.2847], ["Na", "1b", 0, 0, 0.5], ["C", "2d", "1/3", "2/3", 0.7157], ["O", "6i", 0.2035, 0.7965, 0.7143]], "relaxed_in": "r²SCAN", "before_relaxation": {"source": "a calculated one from the Alexandria database", "space_group": "P-3m1", "cell": {"a": 5.82, "c": 7.121}, "sites": [["Rb", "1a", 0, 0, 0], ["Rb", "2d", "1/3", "2/3", 0.2919], ["Na", "1b", 0, 0, 0.5], ["C", "2d", "1/3", "2/3", 0.7176], ["O", "6i", 0.2036, 0.7964, 0.7162]]}}, "values": {"formation_energy_eV_per_atom": -1.869, "energy_above_hull_meV_per_atom": 13, "cohesive_energy_eV_per_atom": 4.84, "band_gap_eV": 3.97, "gap_is_direct": true, "least_direct_gap_eV": 3.97, "density_g_per_cm3": 3.36, "volume_Å3_per_atom": 16.45, "magnetic_order": "none", "dimensions_of_bonding": 3, "is_polar": false, "nearest_neighbours_Å": {"C–O": 1.29, "Na–O": 2.51, "Rb–O": 2.83}, "neighbours": {"Rb1": "6 O at 2.83 Å [RbO₆ octahedron, angles 77 to 103°]", "Rb2": "9 O (6 at 2.90 and 3 at 3.23 Å) and 1 C at 2.97 Å [3 more C at 3.32 Å]", "Na": "6 O at 2.51 Å [NaO₆ octahedron]", "C": "3 O at 1.29 Å and 1 Rb at 2.97 Å", "O": "1 C at 1.29 Å, 1 Na at 2.51 Å and 4 Rb (1 at 2.83, 2 at 2.90 and 1 at 3.23 Å)"}, "shortest_distances_of_other_pairs_Å": {"Rb–Na": 3.45, "Rb–Rb": 3.86}, "lowest_mixture_of_other_formulas": [{"formula": "Rb2CO3", "space_group": "P2_1/c", "share_of_atoms": 0.75, "formation_energy_eV_per_atom": -1.885, "structure_is_from": "the Materials Project"}, {"formula": "Na2CO3", "space_group": "C2/m", "share_of_atoms": 0.25, "formation_energy_eV_per_atom": -1.875, "structure_is_from": "the Materials Project"}], "energy_above_that_mixture_meV_per_atom": 13}, "notes_on_the_results": {"notes": ["Through its 6 O, Na shares corners with 6 C. Through its 3 O, C shares corners with 3 Na. That count leaves out Rb.", "No moments survive from a start with parallel spins.", "The band gap is direct, at Γ."]}, "run_times": {"relaxation_and_ground_state": ["The learned potential PET-MAD, first guess at the structure, which DFT may not use (12 atoms): 11 s on 4 vCPUs (Intel Xeon).", "r²SCAN single point, 2 runs (12 atoms): 12 s (4×4×4 k-mesh, spin-polarised) and 21 s (243 k-points) on 4 vCPUs (Intel Xeon).", "r²SCAN relaxation (12 atoms, 4×4×4 k-mesh, 7 steps): 12 s on 4 vCPUs (Intel Xeon).", "r²SCAN single point with band energies, 2 runs (12 atoms, 4×4×4 k-mesh): 15 s (bands at 7 k-points) and 22 s (bands at 38 k-points) on 4 vCPUs (Intel Xeon).", "Together these used 6.2 vCPU-minutes."]}}